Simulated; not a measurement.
{"formula": "NaIn2PaSe4", "space_group": "P2/m", "property": "refractive index and optical absorption", "method": {"name": "r²SCAN+rVV10 by independent particles, moved to HSE06's gap, without excitons, local fields, phonons or spin–orbit coupling", "program": "dft", "known_error": "In our tests on 54 crystals with direct gaps over 1.2 eV, it missed the refractive index measured below the gap by 3% on average, while Abbe numbers were about a quarter too high, and absorption near the edge was often only half the measured."}, "notes": ["The onsets share the error of HSE06's gap. In our three tests on gaps that end in an empty f level, HSE06 without spin–orbit coupling lay 0 to 1.1 eV above the measured optical gap.", "Coordinates of k are in the reciprocal axes of the conventional cell.", "The remaining notes are on the crystal's structure and ground state.", "Few compounds of Pa have been made, so a missing competing phase is likelier than usual.", "The ground state's two gaps alone don't show whether spin–orbit coupling has inverted the bands.", "With spin–orbit coupling a gap in r²SCAN+rVV10 is usually too narrow, unless the bands are inverted, so it needn't be nearer the real one than the gap without."], "caution": "Some of these results are doubtful; see the notes after them.", "values": {"refractive_index_at_long_wavelengths": 2.98, "electronic_permittivity": 8.89, "refractive_index_at_589_nm": 3.56, "refractive_index_at_589_nm_by_polarisation": {"nearly perpendicular to the bc plane": 3.12, "along b": 3.49, "at 3° from c": 4.03}, "birefringence_at_long_wavelengths": 0.565, "birefringence_at_589_nm": 0.909, "abbe_number": null, "onset_of_direct_absorption_at_1_per_μm_eV": 1.55, "onset_above_band_gap_eV": 0.77, "onset_of_direct_absorption_at_10_per_μm_eV": 2.18, "direct_absorption_at_589_nm_per_μm": 5.9, "efficiency_of_an_ideal_solar_cell_0.5_μm_thick_by_direct_absorption_percent": 13.3}, "structure": {"cell": {"a": 7.081, "b": 4.188, "c": 7.895, "beta": 106.9}, "sites": [["Na", "1a", 0, 0, 0], ["In", "1f", 0, 0.5, 0.5], ["In", "1g", 0.5, 0, 0.5], ["Pa", "1e", 0.5, 0.5, 0], ["Se", "2m", 0.2794, 0, 0.7886], ["Se", "2n", 0.2689, 0.5, 0.2181]], "relaxed_in": "r²SCAN+rVV10", "starting_structure": "a calculated one from the Alexandria database"}, "ground_state": {"method": "r²SCAN+rVV10", "program": "dft", "energy_above_hull_meV_per_atom": 102, "magnetic_order": "none"}, "notes_on_the_results": {"notes": ["Every transition is moved up by 0.65 eV, which makes the least direct gap 1.24 eV, as in HSE06. The band gap in HSE06 is 0.78 eV, and without phonons nothing is absorbed between the two.", "The transition across r²SCAN+rVV10's least direct gap, at the zone-boundary point k = (0, 0, 0.5), is forbidden or nearly so: its Kane energy 2|p|²/m is under 0.01 eV. The first transition at that point whose mean Kane energy is 1 eV or more lies 2.36 eV higher.", "Direct absorption that is under 1 per μm, but can still matter in a thick piece, begins at the least direct gap of 1.24 eV.", "Some polarisation reaches 1 per μm at 1.44 eV, and at 1.93 eV all of them do, a spread of 0.49 eV. The first polarisation lies nearly perpendicular to the ab plane and the last nearly perpendicular to the bc plane, 85° apart.", "Up to 8 eV, the mean ε₂, smoothed by 0.1 eV, has peaks of 4.5 at 2.4 eV, 12 at 3.8 eV and 12 at 5.4 eV.", "Light of 589 nm lies above the direct gap, so the index there is the real part of a complex one, which we haven't tested and which can change fast with the wavelength. The mean index doesn't rise from 656 nm to 486, where it is 3.39 and 3.34, so it has no Abbe number.", "Sunlight (AM1.5G) offers 55.6 mA/cm² above the band gap of 0.78 eV, of which a film 500 nm thick on a mirror, with no reflection at its front, absorbs 29.9 by direct transitions. With only the radiative loss of a perfect absorber with that gap, a film's efficiency would be 13.3%. With so indirect a gap a real film also absorbs with a phonon's help, as silicon does, and could be far more efficient. That is as uncertain as the absorption near the edge.", "The shift exceeds the gap that it corrects, so the strength of the absorption near the edge is uncertain. If p, d or f levels of Pa form a band edge, spin–orbit coupling mixes them, which can brighten a weak or forbidden transition, though not one that parity forbids, and can shrink the spread between polarisations. r²SCAN+rVV10 misplaces the f levels of Pa, so the transitions from or to them are unreliable.", "Spin–orbit coupling, which is left out, narrows the least direct gap by 0.23 eV, and may move the onsets by as much. The absorption at 589 nm could then be much stronger.", "The remaining notes are on the crystal's structure and ground state.", "In r²SCAN+rVV10, a gap as narrow as this crystal's is often half the real one, or less."]}, "run_times": {"this_property": ["HSE06 single point with band energies (8 atoms, 72 k-points, bands at 8 k-points): 4.0 min on 16 vCPUs (Intel Xeon).", "HSE06 single point (8 atoms, 72 k-points): 71 s on 16 vCPUs (Intel Xeon).", "r²SCAN+rVV10 single point with independent-particle optics (8 atoms, 140 k-points, 70-point k-mesh for the optics, 109 bands, k·p interpolation between the k-points): 2.3 min on 4 vCPUs (Intel Xeon).", "r²SCAN+rVV10 single point with independent-particle optics (8 atoms, 140 k-points, 1 k-point for the optics, 25 empty bands): 74 s on 4 vCPUs (Intel Xeon).", "Together these used 98 vCPU-minutes."]}}